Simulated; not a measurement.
{"formula": "Bi4MgS7", "space_group": "Cm", "property": "relaxed structure and formation energy", "method": {"name": "r²SCAN+rVV10", "program": "dft", "known_error": "On compounds with a large volume per atom in our tests, it missed measured formation enthalpies by 0.06 eV per atom and volumes by 1.7% on average. Its competing phases and elements may have used any of our builds. Put on one zero, their energies agreed within 0.13 meV per atom in nine of ten, but about one magnetic run in fifty ended in another state."}, "notes": ["The values with spin–orbit coupling rest on a further run, with no atom moved. All the others leave it out. In our tests on four compounds of Pb, formation energies lay 0.12 eV per atom below measured enthalpies on average without the coupling, and 0.03 below with it.", "The hull is built from a list of measured and predicted phases of these elements, in the same method. Most of those were relaxed by a learned potential and then loosely by DFT, which in a few left the potential's cell as it was.", "Without spin–orbit coupling, which lowers free atoms of Tl, Pb, Bi and Po, the cohesive energy is too high.", "A label such as Bi1 counts that element's sites, in the structure's order.", "Our list of phases has no other structure of this formula, so none was compared.", "Without spin–orbit coupling, the gap in r²SCAN+rVV10 of a compound of Pb, Bi or Po can be far wider than the real one, as it is in PbTe and Bi₂Te₃.", "With spin–orbit coupling a gap in r²SCAN+rVV10 is usually too narrow, so it needn't be nearer the real one than the gap without."], "caution": "Some of these results are doubtful; see the notes after them.", "values": {"formation_energy_eV_per_atom": -0.643, "energy_above_hull_meV_per_atom": 18, "cohesive_energy_eV_per_atom": 3.44, "band_gap_eV": 1.48, "gap_is_direct": true, "least_direct_gap_eV": 1.48, "density_g_per_cm3": 6.11, "volume_Å3_per_atom": 24.56, "magnetic_order": "none", "formation_energy_with_spin_orbit_eV_per_atom": -0.537, "band_gap_with_spin_orbit_eV": 0.68, "least_direct_gap_with_spin_orbit_eV": 0.68, "dimensions_of_bonding": 3, "is_polar": true, "nearest_neighbours_Å": {"Mg–S": 2.51, "Bi–S": 2.63}, "neighbours": {"Bi1": "6 S at 2.71 to 2.85 Å [BiS₆ octahedron, angles 84 to 97°]", "Bi2": "6 S at 2.63 to 3.03 Å [BiS₆ octahedron, uneven bonds, angles 83 to 98°]", "Bi3": "5 S (1 at 2.66, 2 at 2.77 and 2 at 2.85 Å)", "Bi4": "5 S (1 at 2.66, 2 at 2.69 and 2 at 3.05 Å) [3 more S at 3.49 to 3.54 Å]", "Mg": "6 S at 2.51 to 2.71 Å [MgS₆ octahedron, angles 83 to 97°]", "S1": "1 Mg at 2.51 Å and 3 Bi (2 at 2.69 and 1 at 2.85 Å)", "S2": "3 Bi (1 at 2.63 and 2 at 3.05 Å) and 2 Mg at 2.69 Å", "S3": "3 Bi (1 at 2.66 and 2 at 2.78 Å)", "S4": "3 Bi (1 at 2.66 and 2 at 2.98 Å) and 2 Mg at 2.71 Å", "S5 and S7": "4 Bi at 2.71 to 3.03 Å", "S6": "1 Mg at 2.52 Å and 2 Bi at 2.72 Å"}, "shortest_distances_of_other_pairs_Å": {"Bi–Mg": 3.77, "Bi–Bi": 3.94, "Mg–Mg": 3.95}, "lowest_mixture_of_other_formulas": [{"formula": "Bi2MgS4", "space_group": "C2/m", "share_of_atoms": 0.583, "formation_energy_eV_per_atom": -0.81, "structure_is_from": "OQMD"}, {"formula": "Bi2S3", "space_group": "Pnma", "share_of_atoms": 0.417, "formation_energy_eV_per_atom": -0.454, "structure_is_from": "the Materials Project"}], "energy_above_that_mixture_meV_per_atom": 18}, "structure": {"cell": {"a": 12.886, "b": 3.947, "c": 12.023, "beta": 105.45}, "sites": [["Bi", "2a", 0, 0, 0], ["Bi", "2a", 0.1488, 0, 0.4322], ["Bi", "2a", 0.3107, 0, 0.1561], ["Bi", "2a", 0.6603, 0, 0.7467], ["Mg", "2a", 0.8982, 0, 0.5737], ["S", "2a", 0.0268, 0, 0.7719], ["S", "2a", 0.2847, 0, 0.6383], ["S", "2a", 0.3425, 0, 0.9466], ["S", "2a", 0.528, 0, 0.5348], ["S", "2a", 0.6608, 0, 0.0412], ["S", "2a", 0.7701, 0, 0.3745], ["S", "2a", 0.9664, 0, 0.2128]], "relaxed_in": "r²SCAN+rVV10", "before_relaxation": {"source": "a calculated one from the Alexandria database", "space_group": "Cm", "cell": {"a": 13.052, "b": 3.99, "c": 12.253, "beta": 105.04}, "sites": [["Bi", "2a", 0, 0, 0], ["Bi", "2a", 0.143, 0, 0.4321], ["Bi", "2a", 0.3089, 0, 0.1492], ["Bi", "2a", 0.6499, 0, 0.7406], ["Mg", "2a", 0.8904, 0, 0.5735], ["S", "2a", 0.0184, 0, 0.7695], ["S", "2a", 0.2753, 0, 0.6359], ["S", "2a", 0.3446, 0, 0.9458], ["S", "2a", 0.5199, 0, 0.5341], ["S", "2a", 0.6605, 0, 0.0345], ["S", "2a", 0.7638, 0, 0.3771], ["S", "2a", 0.9624, 0, 0.2096]]}}, "notes_on_the_results": {"notes": ["A learned potential took the relaxation's first steps, and DFT finished it. Its relaxation looked for no distortion of lower symmetry, except any that an order of spins or orbitals brings. A separate calculation of its harmonic phonons, in the same method, gave an imaginary mode. That may mean that the crystal would distort at 0 K. These values are for the structure as given.", "Through its 5 to 6 S, each Bi shares edges with 4 to 5 Bi and 0 to 3 Mg, and corners with 2 to 5 Bi (Bi–S–Bi 111 to 161°) and 0 to 2 Mg. Through its 6 S, Mg shares edges with 6 Bi and 2 Mg, and corners with 5 Bi.", "The formation energy is relative to rhombohedral Bi, hcp Mg and orthorhombic S₈.", "No moments survive from a start with parallel spins.", "The band gap is direct, at the zone-boundary point k = (1, 0, −0.5). Here k is in the reciprocal axes of the conventional cell."]}, "run_times": {"relaxation_and_ground_state": ["The learned potential PET-MAD, first guess at the structure, which DFT may not use (12 atoms): 11 s on 4 vCPUs (AMD EPYC).", "r²SCAN+rVV10 single point, 2 runs (12 atoms): 10 s (25 k-points) and 19 s (36 k-points, spin-polarised) on 4 vCPUs (AMD EPYC).", "r²SCAN+rVV10 relaxation, 2 runs (12 atoms): 10 s (120 k-points, 2 steps) and 18 s (36 k-points, 10 steps) on 16 vCPUs (AMD EPYC).", "r²SCAN+rVV10 single point with band energies (12 atoms, 36 k-points, bands at 98 k-points): 12 s on 16 vCPUs (AMD EPYC).", "r²SCAN+rVV10 single point with band energies (12 atoms, 36 k-points, bands at 20 k-points): 18 s on 4 vCPUs (AMD EPYC).", "r²SCAN+rVV10+SOC single point with band energies, 2 runs (12 atoms, 25 k-points): 13 s (bands at 10 k-points) and 19 s (with a search for the band edges over many further k-points) on 16 vCPUs (AMD EPYC).", "Together these used 23 vCPU-minutes."]}}